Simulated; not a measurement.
{"formula": "Ba2Mg7F18", "space_group": "P-1", "property": "relaxed structure and formation energy", "method": {"name": "r²SCAN", "program": "dft", "known_error": "On oxides and halides in our tests, it missed measured formation enthalpies by 0.07 eV per atom and volumes by 1% on average. Its competing phases and elements may have used any of our builds. Put on one zero, their energies agreed within 0.13 meV per atom in nine of ten, but about one magnetic run in fifty ended in another state."}, "notes": ["A learned potential took the relaxation's first steps, and DFT finished it. No distortion of lower symmetry was looked for, except any that an order of spins or orbitals brings, so the crystal may be unstable against one.", "The hull is built from a list of measured and predicted phases of these elements, in the same method. Most of those were relaxed by a learned potential and then loosely by DFT, which in a few left the potential's cell as it was.", "A label such as Mg1 counts that element's sites, in the structure's order.", "The formation energy is relative to bcc Ba, hcp Mg and F₂ molecules.", "Our list of phases has no other structure of this formula, so none was compared.", "The gap of a halide in r²SCAN is typically 25 to 35% too narrow, by our tests."], "structure": {"cell": {"a": 6.917, "b": 7.177, "c": 7.421, "alpha": 94.48, "beta": 92.65, "gamma": 116.19}, "sites": [["Ba", "2i", 0.3138, 0.6893, 0.1326], ["Mg", "1a", 0, 0, 0], ["Mg", "2i", 0.18, 0.3828, 0.695], ["Mg", "2i", 0.1912, 0.8754, 0.6802], ["Mg", "2i", 0.389, 0.2704, 0.3789], ["F", "2i", 0.0789, 0.2781, 0.9233], ["F", "2i", 0.0955, 0.1312, 0.257], ["F", "2i", 0.1045, 0.6065, 0.7783], ["F", "2i", 0.103, 0.7714, 0.4291], ["F", "2i", 0.2796, 0.0097, 0.9405], ["F", "2i", 0.2901, 0.1734, 0.6183], ["F", "2i", 0.3232, 0.5118, 0.4775], ["F", "2i", 0.4777, 0.5595, 0.8184], ["F", "2i", 0.4933, 0.9213, 0.6805]], "relaxed_in": "r²SCAN", "before_relaxation": {"source": "a calculated one from the Open Quantum Materials Database", "space_group": "P-1", "cell": {"a": 6.83, "b": 7.103, "c": 7.282, "alpha": 94.12, "beta": 93.2, "gamma": 116.21}, "sites": [["Ba", "2i", 0.3133, 0.6884, 0.1316], ["Mg", "1a", 0, 0, 0], ["Mg", "2i", 0.1805, 0.3839, 0.6964], ["Mg", "2i", 0.1924, 0.8776, 0.6803], ["Mg", "2i", 0.3885, 0.2692, 0.379], ["F", "2i", 0.0854, 0.2831, 0.9305], ["F", "2i", 0.092, 0.1237, 0.261], ["F", "2i", 0.1, 0.606, 0.7751], ["F", "2i", 0.1071, 0.7762, 0.4253], ["F", "2i", 0.2834, 0.0094, 0.9459], ["F", "2i", 0.2932, 0.1765, 0.6219], ["F", "2i", 0.3197, 0.5123, 0.4738], ["F", "2i", 0.4806, 0.5644, 0.8224], ["F", "2i", 0.495, 0.9238, 0.6782]]}}, "values": {"formation_energy_eV_per_atom": -3.922, "energy_above_hull_meV_per_atom": 0, "cohesive_energy_eV_per_atom": 5.1, "band_gap_eV": 8.3, "gap_is_direct": true, "least_direct_gap_eV": 8.3, "density_g_per_cm3": 3.98, "volume_Å3_per_atom": 12.16, "magnetic_order": "none", "dimensions_of_bonding": 3, "is_polar": false, "nearest_neighbours_Å": {"Mg–F": 1.91, "Ba–F": 2.73}, "neighbours": {"Ba": "12 F at 2.73 to 2.96 Å [BaF₁₂ anticuboctahedron]", "Mg1, Mg2, Mg3 and Mg4": "6 F at 1.91 to 2.08 Å [MgF₆ octahedron, angles 75 to 104°]", "F1 and F3": "2 Mg at 1.94 to 1.96 Å (127 to 129° apart) and 2 Ba at 2.83 to 2.93 Å", "F2": "3 Mg (1 at 1.96, 1 at 2.00 and 1 at 2.04 Å)", "F4 and F9": "2 Mg at 1.91 to 1.97 Å (131° apart) and 1 Ba at 2.73 to 2.86 Å", "F5 and F8": "2 Mg at 1.97 to 2.03 Å (98 to 99° apart) and 2 Ba at 2.78 to 2.90 Å", "F6": "3 Mg (1 at 2.00, 1 at 2.02 and 1 at 2.04 Å) and 1 Ba at 2.96 Å", "F7": "3 Mg (1 at 2.00, 1 at 2.07 and 1 at 2.08 Å) and 1 Ba at 2.96 Å"}, "shortest_distances_of_other_pairs_Å": {"Mg–Mg": 3.03, "Ba–Mg": 3.54}, "lowest_mixture_of_other_formulas": [{"formula": "Ba2Mg3F10", "space_group": "C2/m", "share_of_atoms": 0.556, "formation_energy_eV_per_atom": -3.988, "structure_is_from": "the Materials Project"}, {"formula": "MgF2", "space_group": "P4_2/mnm", "share_of_atoms": 0.444, "formation_energy_eV_per_atom": -3.835, "structure_is_from": "the Materials Project"}], "energy_above_that_mixture_meV_per_atom": -2}, "notes_on_the_results": {"notes": ["Through its 12 F, Ba shares faces with 1 Ba and 3 Mg, edges with 2 Ba and 5 Mg, and corners with 7 Mg. Through its 6 F, each Mg shares faces with 0 to 2 Ba, edges with 1 to 2 Ba and 1 to 3 Mg, and corners with 1 to 4 Ba and 4 to 6 Mg (Mg–F–Mg 125 to 133°).", "The relaxed crystal is itself among the listed phases, one built by analogy with a form of Ba₂Zn₇F₁₈.", "No moments survive from a start with parallel spins.", "The band gap is direct, at Γ. The valence bands are as high at the zone-boundary point k = (0.5, 0, −0.5), to within 0.01 eV. Here k is in the reciprocal axes of the conventional cell."]}, "run_times": {"relaxation_and_ground_state": ["The learned potential PET-MAD, first guess at the structure, which DFT may not use (27 atoms): 14 s on 4 vCPUs (AMD EPYC).", "r²SCAN single point, 2 runs (27 atoms): 13 s (36 k-points, spin-polarised) and 23 s (144 k-points) on 16 vCPUs (AMD EPYC).", "r²SCAN relaxation (27 atoms, 36 k-points, 5 steps): 10 s on 16 vCPUs (AMD EPYC).", "r²SCAN single point with band energies, 2 runs (27 atoms, 36 k-points): 11 s (bands at 37 k-points) and 56 s (bands at 139 k-points) on 16 vCPUs.", "Together these used 31 vCPU-minutes."]}}